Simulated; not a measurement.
{"formula": "Ca2SnVO6", "space_group": "P2_1/c", "property": "orbital make-up of the electronic states", "method": {"name": "r²SCAN+U (U = 1 eV on V), with Löwdin's projections of the states", "program": "our DFT code", "known_error": "In our tests on eleven compounds of Cr to Ni, VASP's U, which acts on other orbitals than our DFT code's, gave the d states 1 to 9 points more of the valence edge, in one made the lowest empty state another band's, and moved the d states' centre up by up to 0.4 eV and the anion's p down by up to 0.6 in the five where those were compared, while another choice of orbitals often changes a share by 10 to 60% of itself."}, "notes": ["Our DFT code projects the states on free atoms' orbitals, made orthogonal by Löwdin's method, and our own script averages over energy, so counts and shares are approximate.", "A shell's centre is the mean energy of the middle 80% of its filled states, over all its element's atoms, and its marks are the means around their 10% and 90% points. Its count includes its share of the bonds, so a formally empty shell has one too.", "What a shell has below the lowest energy that is counted, as in the 2s bands of N, O and F, is left out, so its count can be short.", "Energies are from the valence-band top, and states are counted down to −12 eV, or −17 for Sn 5s. A shell may have gaps between its marks, so its centre is a mean and needn't be a level. Weight in a distant band can pull a mark far out, and the centre too.", "The U lowers the filled states of the shell that it acts on and raises the empty ones, so these figures depend on its size.", "The shares of the highest filled and the lowest empty state are means over any states that are degenerate with them. Those within 0.3 eV can differ, since a flatter band nearby can outweigh that state.", "The rest of the states lies in shells that aren't named, such as most elements' outer s, or in no orbital, as between the atoms. Most metals' empty p shells aren't projected on, so their neighbours' counts and shares take in part of that weight.", "The empty d shell of Ca is projected on for the shares, and not for the counts.", "The d shell of Ca is wide enough to take in part of the neighbours' states, so its weight in the filled states can be too high.", "These states are calculated without spin–orbit coupling, which would split Sn 5p.", "The remaining notes are on the crystal's structure and ground state.", "r²SCAN+U can choose the wrong magnetic order, or give one to a crystal that really has none.", "A U can give moments to a compound with one d electron that really has none, as it does the metal SrVO₃, and VO₂, whose ions really pair."], "caution": "The crystal's structure or ground state is in some doubt; see the notes after the results.", "structure": {"cell": {"a": 5.383, "b": 5.553, "c": 9.403, "beta": 124.38}, "sites": [["Ca", "4e", 0.262, 0.0508, 0.7504], ["Sn", "2a", 0, 0, 0], ["V", "2d", 0.5, 0, 0.5], ["O", "4e", 0.1638, 0.0303, 0.255], ["O", "4e", 0.2622, 0.6936, 0.0438], ["O", "4e", 0.3528, 0.2092, 0.0506]], "relaxed_in": "r²SCAN+U (U = 1 eV on V)", "starting_structure": "a calculated one from the Alexandria database"}, "values": {"filled_shells": {"Sn 5s": {"electrons_per_atom": 0.6, "centre_eV": -7.83, "lower_mark_eV": -8.0, "upper_mark_eV": -6.2}, "Sn 5p": {"electrons_per_atom": 0.9, "centre_eV": -5.27, "lower_mark_eV": -6.0, "upper_mark_eV": -3.1}, "V 3d": {"electrons_per_atom": 2.9, "centre_eV": -3.6, "lower_mark_eV": -5.8, "upper_mark_eV": -0.2}, "O 2p": {"electrons_per_atom": 5.1, "centre_eV": -3.35, "lower_mark_eV": -5.8, "upper_mark_eV": -1.9}}, "shares_within_0.3_eV_of_the_valence_band_top_percent": {"V 3d": 65, "O 2p": 30, "Ca 3d": 2, "Sn 5p": 1, "Sn 5s": 1, "the rest": 2}, "shares_within_0.3_eV_of_the_conduction_band_bottom_percent": {"V 3d": 77, "O 2p": 18, "Ca 3d": 1, "Sn 5p": 1, "Sn 5s": 1, "the rest": 2}, "shares_of_the_highest_filled_state_percent": {"V 3d": 62, "O 2p": 35, "Ca 3d": 1, "the rest": 2}, "shares_of_the_lowest_empty_state_percent": {"V 3d": 81, "O 2p": 13, "Ca 3d": 2, "the rest": 3}, "other_spins_edge_below_the_valence_band_top_eV": 1.62, "other_spins_edge_above_the_conduction_band_bottom_eV": 0.69, "top_and_bottom_have_opposite_spins": false}, "ground_state": {"method": "r²SCAN+U", "program": "our DFT code", "energy_above_hull_meV_per_atom": 28, "magnetic_order": "ferromagnetic"}, "notes_on_the_results": {"notes": ["The remaining notes are on the crystal's structure and ground state.", "The electrons with a U may settle in several states, and this is the lowest that a search found in this cell."]}, "run_times": {"this_property": ["Our DFT code, r²SCAN+U single point with density of states, 2 runs (20 atoms, 100 k-points, 770-point k-mesh for the density of states, spin-polarised): 78 to 84 s each on 16 vCPUs (AMD EPYC).", "Of these, the runs added for the analysis of the shells (methods run: r²SCAN+U) used 22 vCPU-minutes.", "Of these, the runs added for the analysis of the band edges (methods run: r²SCAN+U) used 21 vCPU-minutes.", "A calculation may also rest on runs that weren't added for it."]}}